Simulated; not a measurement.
{"fragment": "CH3NCNCH2", "formula": "C3H5N2", "face": "CoSi₂(111)", "about": "Part of a network of reactions for the thermal atomic layer deposition of CoSi2 on itself. The slab was cut from the crystal at rev-vdW-DF2's lattice (a = 5.349 Å), and is 10.7 Å thick, with its lowest 50% of atoms held and Si outermost. In rev-vdW-DF2 it had the lowest surface energy of 18 endings of 9 low-index faces that aren't polar, each in its smallest cell, at chemical potentials midway between those of the film's equilibria with its two neighbouring solids. In rev-vdW-DF2's tests of this slab with Cl, CO and an adatom, a finer k-mesh than the energies' moved an energy of adsorption by up to 0.02 eV (1.6%), a wider cell (where the site was the same) by 0.01 eV (1.2%), and more held layers by 0.09 eV (7.5%), where the percentages are of those energies' mean size.", "method": "Plane-wave PAW DFT. rev-vdW-DF2 made the structures and vibrations, from starts that learned potentials proposed, and r²SCAN+rVV10, optB88-vdW and RPBE are single points on those structures. optB88-vdW is close kin to rev-vdW-DF2, so their agreement shows little, and RPBE has no dispersion, so it binds large fragments too weakly. A star marks what is adsorbed. Each fragment is alone in its cell on a clean face, where a film that grows is crowded and rough. Energies are electronic, with no zero-point energy unless they say so. The slab is Co36Si72, with its lowest 54 atoms held, in a cell of 1.12 nm² by 27.5 Å, with a dipole correction. Its k-mesh is 2×2 shifted for structures and 3×3 shifted for energies, which are extrapolated from a Gaussian smearing of 0.2 eV. Each energy had a search for lower electronic states. rev-vdW-DF2's also tested for a magnet, and the other methods have spin only where it found one. Free molecules and solids were relaxed in rev-vdW-DF2 too, in cells and meshes of their own, and each method has one cutoff for them and the slab. Atoms count as bonded within 1.22 times the sum of their covalent radii plus 0.1 Å, and hollows of different stacking aren't told apart. Wavenumbers are with the slab held still, so by the reduced mass the stretch of a bond to one of its atoms is too low, by up to about half where that atom is much the lighter.", "search": "The learned potential PET-MAD relaxed 112 starts, which were made by docking it at random sites. It then tried 96 changes to the lowest. Another learned potential relaxed 144 more starts. DFT relaxed 4 of the proposed structures.", "known_errors": ["Against 9 binding energies of H, O and small molecules on Ru, Rh and Ir, derived from measurements, the mean absolute error was 0.33 eV (29% of the mean size) in rev-vdW-DF2, 0.49 (43%) in r²SCAN+rVV10, 0.33 (29%) in optB88-vdW and 0.29 (25%) in RPBE. In rev-vdW-DF2, all of them were too strong. RPBE's error is mostly that of NH₃ and two alkanes, which it binds too weakly or not at all. In rev-vdW-DF2, 7 differences between them of over 0.2 eV (0.61 on average) were 25% off, and 100% had the right sign. So rev-vdW-DF2 missed our pass mark (0.2 eV and 25%, with differences under 50% off and 85% right in sign). Trends between faces are barely tested. No measured case had a halogen, a precursor or a large ligand, or was on Mo or a compound.", "A random 75 early fragments were searched again, about three times as hard and from another seed. In rev-vdW-DF2 that found a state over 0.1 eV lower (3% of a mean formation energy) in 6 of them, by at most 0.8 eV. The larger ones among them had had about 50 to 65 starts on PET-MAD, where later ones have 112."], "formation_energy_eV": {"reaction": "3 CH4(g) + 2 NH3(g) → CH3NCNCH2* + 6.5 H2(g)", "rev-vdW-DF2": 4.07, "r²SCAN+rVV10": 4.49, "optB88-vdW": 3.99, "RPBE": 5.58, "range": "1.59 eV, 35% of their mean size (0.50 eV without RPBE)", "signs": "agree"}, "in_rev-vdW-DF2": {"bonded": "C to 1 Si; C to 1 Co and 1 Si; N to 1 Si", "bonds_to_the_slab_Å": {"C1–Si(s)": [1.94], "C5–Co(s)": [2.06], "C5–Si(s)": [2.34], "N6–Si(s)": [1.75]}, "own_bonds_Å": {"C1–N4": 1.43, "N4–C5": 1.29, "C5–N6": 1.38, "N6–C7": 1.46}, "bader_charge_e": -1.45, "bader_charges_e": {"C1": -0.21, "N4": -1.12, "C5": 0.84, "N6": -1.44, "C7": 0.34}, "work_function_eV": {"clean": 5.15, "with_it": 4.95}, "d_band_centre_of_the_bonded_atoms_when_clean_eV": -1.26, "largest_move_of_a_slab_atom_Å": 0.16, "poses_and_their_eV_above_it_on_the_structures_mesh": [["C to 1 Si; C to 1 Co and 1 Si; N to 1 Si", 0.0], ["C to 1 Co; N to 1 Si", 0.12], ["C to 1 Si; N to 1 Si (×2); C to 1 Co and 2 Si", 0.29], ["C to 1 Co and 1 Si; N to 1 Si (×2); C to 1 Co and 2 Si", 0.3]], "structure_Å": "C1 0.00 0.00 1.99; H2 -0.62 -0.89 2.22; H3 0.97 -0.11 2.50; N4 -0.64 1.23 2.34; C5 -1.32 1.86 1.45; N6 -1.82 3.13 1.67; C7 -1.59 3.84 2.92; H8 -2.09 3.32 3.75; H9 -2.01 4.86 2.82; H10 -0.51 3.90 3.15; Si(s) 0.23 0.15 0.06; Co(s) -1.66 1.36 -0.52; Si(s) -1.78 3.63 -0.01"}, "run_times": ["a search for a fragment's poses with the learned potential PET-MAD (118 atoms): 1,231 s on 16 vCPUs (AMD EPYC).", "relaxations with a learned potential, and not DFT (118 atoms): 18 s on one shared H100.", "rev-vdW-DF2 relaxation of a slab, 5 runs (108 to 118 atoms): 32 to 174 s each on 16 vCPUs (AMD EPYC).", "rev-vdW-DF2 single point on a slab, with a search for lower electronic states, 3 runs (108 to 118 atoms): 19 to 611 s each on 16 vCPUs (AMD EPYC).", "r²SCAN+rVV10 single point on a slab, with a search for lower electronic states, 2 runs (108 to 118 atoms): 115 to 297 s each on 16 vCPUs (AMD EPYC).", "optB88-vdW single point on a slab, with a search for lower electronic states, 2 runs (108 to 118 atoms): 45 to 72 s each on 16 vCPUs (AMD EPYC).", "RPBE single point on a slab, with a search for lower electronic states, 2 runs (108 to 118 atoms): 34 to 50 s each on 16 vCPUs (AMD EPYC).", "rev-vdW-DF2 force constants of an adsorbate by finite differences in the DFT code, 2 runs (118 atoms): 670 to 766 s each on 16 vCPUs (AMD EPYC)."]}